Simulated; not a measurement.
{"guest": "Sn", "face": "CoAl(110)", "about": "Sn in place of Al, from the face inwards. That bears on whether it gathers at the face of a growing film of CoAl, or is buried in it. The face was cut from the crystal with a = 2.84 Å, with Al and Co outermost. It's the face that NiAl and RhAl have lowest in rev-vdW-DF2, and its surface energy is 5% above that of CoAl's own lowest, (210), at the middle of the film's range of chemical potentials. In r²SCAN+rVV10 a thinner clean slab has a lower magnetic state, which isn't used.", "method": "Plane-wave PAW DFT in VASP 6.6.1, with its usual datasets at 450 eV. rev-vdW-DF2 made the structures, from the proposals of the learned potential PET-MAD. RPBE, BEEF-vdW and r²SCAN+rVV10 are single points on those, with all lengths scaled to each one's own lattice. The face is an ideal one, in a small cell with no other defect, and energies are electronic unless they say otherwise. The slab is Al36Co36, 10.1 Å thick with its lowest 24 atoms held, in a cell of 0.68 nm² by 23.5 Å. Its k-mesh is 3×3 for structures and 4×4 shifted for energies, which are extrapolated from a Gaussian smearing of 0.2 eV, and have a dipole correction. The slab's runs have no spin, and each state was tested for a magnet from one start in rev-vdW-DF2. Against rev-vdW-DF2's, lengths are +1.3% in RPBE, +0.7% in BEEF-vdW, -0.7% in r²SCAN+rVV10. The guest is counted from solid α-Sn, and the atom that it replaces from solid Al, which needn't be in equilibrium with this compound.", "search": "One Al atom was replaced in each of 3 of its planes. At each site, PET-MAD relaxed 32 starts up to 1.5 Å off the site, and DFT the lowest one or two that stayed within 2.4 Å of it and left the other atoms on theirs. Any structure in which whole planes of the film had slid was set aside, even if lower, since these values are for the unfaulted film. The guest may be lower between the atoms, on top of the face, or where a neighbour has filled the site, none of which is sought here, and nor is any barrier.", "known_errors": ["Our check against measurements, mostly quoted ones, had only lone atoms in pure metals, with no halogen and only two on a lattice site. It added the interstitials' zero-point energies. For the deepest H's energy against the enthalpy of solution in the bulk, in 14 cases (H), rev-vdW-DF2 was off by a mean 0.11 eV (24% of their mean size), and by 21% in the changes between them, which met our mark. The first figure is 42% in RPBE, 52% in BEEF-vdW and 23% in r²SCAN+rVV10. For the face's state against the deepest, beside the enthalpy of segregation, in 15 cases (C, S, Si and H), rev-vdW-DF2 was off by a mean 0.29 eV (23% of their mean size), and by 56% in the changes between them, which missed our mark. The first figure is 25% in RPBE, 25% in BEEF-vdW and 30% in r²SCAN+rVV10. Those on a lattice site were off by 0.70 eV (50%) and 0.75 eV (79%), against measurements that we had marked beforehand as weak.", "In random samples, the differences between a case's states and tops moved by a mean 0.01 eV (1% of their mean size) and at most 0.10 eV, in 174 cases, with two more k-points each way in rev-vdW-DF2. Lone atoms' formation energies then moved by a mean 0.01 eV (1% of their mean size) and at most 0.14 eV, in 171 cases. The Bader charges' grid wasn't tested.", "Our DFT code, a second code with its own datasets, differed on the energies between states and tops by a mean 0.02 eV (1% of their mean size) and at most 0.14 eV, in 122 cases, and in r²SCAN+rVV10 by a mean 0.02 eV (1% of their mean size) and at most 0.15 eV, in 122 cases. It didn't repeat the formation energies.", "On lattice sites, a larger slab moved those differences in rev-vdW-DF2 by a mean 0.11 eV (13% of their mean size) and at most 0.53 eV, in 18 cases, and the formation energies by a mean 0.09 eV (5% of their mean size) and at most 0.59 eV, in 20 cases.", "Between the atoms, a larger slab moved those differences in rev-vdW-DF2 by a mean 0.08 eV (4% of their mean size) and at most 0.37 eV, in 9 cases, and the formation energies by a mean 0.05 eV (4% of their mean size) and at most 0.20 eV, in 9 cases.", "With three times the starts, on the same potential, 1 of 119 states and 1 of 15 tops were new or over 0.05 eV lower."], "sites": [{"site_under_the_outermost_atoms_Å": 0.0, "the_guest_lies": "in the site", "formation_energy_eV": {"rev-vdW-DF2": -0.08, "RPBE": 0.0, "BEEF-vdW": -0.03, "r²SCAN+rVV10": -0.07, "range": "0.08 eV, of values near zero", "signs": "too near zero to tell"}, "energy_over_that_at_4.1_Å_eV": {"rev-vdW-DF2": -1.97, "RPBE": -1.97, "BEEF-vdW": -2.03, "r²SCAN+rVV10": -2.19, "range": "0.22 eV, 11% of their mean size", "signs": "agree"}, "in_rev-vdW-DF2": {"move_off_the_site_Å": 0.45, "height_over_the_clean_face's_outermost_atoms_Å": 0.45, "nearest_neighbours_Å": {"Co": [2.56, 2.56, 2.56, 2.56, 2.94, 2.94], "Al": [2.9, 2.9]}, "bader_charge_e": 0.14, "largest_move_of_a_film_atom_Å": 0.04, "it_and_its_neighbours_Å": "Sn 0.00 0.00 0.45; Co -2.38 0.66 -0.20; Co 2.38 -0.66 -0.20; Co -1.44 -2.02 -0.20; Co 1.44 2.02 -0.20; Al 0.96 -2.70 -0.03; Al -0.96 2.70 -0.03; Co 0.47 -1.33 -2.13; Co -0.47 1.33 -2.13"}}, {"site_under_the_outermost_atoms_Å": 2.1, "the_guest_lies": "in the site", "formation_energy_eV": {"rev-vdW-DF2": 1.68, "RPBE": 1.77, "BEEF-vdW": 1.8, "r²SCAN+rVV10": 1.9, "range": "0.22 eV, 12% of their mean size", "signs": "agree"}, "energy_over_that_at_4.1_Å_eV": {"rev-vdW-DF2": -0.21, "RPBE": -0.19, "BEEF-vdW": -0.2, "r²SCAN+rVV10": -0.22, "range": "0.03 eV, 15% of their mean size", "signs": "agree"}, "in_rev-vdW-DF2": {"move_off_the_site_Å": 0.07, "height_over_the_clean_face's_outermost_atoms_Å": -2.05, "nearest_neighbours_Å": {"Co": [2.46, 2.46, 2.51, 2.51, 2.51, 2.51, 2.55, 2.55], "Al": [2.88, 2.88, 2.91, 2.91, 2.98, 2.98]}, "bader_charge_e": 0.21, "largest_move_of_a_film_atom_Å": 0.13, "it_and_its_neighbours_Å": "Sn 0.00 0.00 -2.05; Co 0.50 -1.41 -0.10; Co -0.50 1.41 -0.10; Co -1.44 -2.05 -2.12; Co 1.44 2.05 -2.12; Co -2.41 0.69 -2.12; Co 2.41 -0.69 -2.12; Co -0.48 1.36 -4.15; Co 0.48 -1.36 -4.15; Al 0.96 -2.72 -2.08; Al -0.96 2.72 -2.08; Al 1.92 0.68 -4.14; Al -1.92 -0.68 -4.14; Al -1.91 -0.67 0.13; Al 1.91 0.67 0.13"}}, {"site_under_the_outermost_atoms_Å": 4.1, "the_guest_lies": "in the site", "formation_energy_eV": {"rev-vdW-DF2": 1.89, "RPBE": 1.96, "BEEF-vdW": 2.0, "r²SCAN+rVV10": 2.12, "range": "0.23 eV, 12% of their mean size", "signs": "agree"}, "in_rev-vdW-DF2": {"move_off_the_site_Å": 0.04, "height_over_the_clean_face's_outermost_atoms_Å": -4.08, "nearest_neighbours_Å": {"Co": [2.5, 2.5, 2.51, 2.51, 2.51, 2.51, 2.52, 2.52], "Al": [2.88, 2.88, 2.89, 2.89, 2.91, 2.91]}, "bader_charge_e": 0.16, "largest_move_of_a_film_atom_Å": 0.1, "it_and_its_neighbours_Å": "Sn 0.00 0.00 -4.08; Co 1.44 2.05 -4.11; Co -1.44 -2.05 -4.11; Co -0.49 1.37 -2.04; Co 0.49 -1.37 -2.04; Co -2.41 0.69 -4.11; Co 2.41 -0.69 -4.11; Co 0.48 -1.36 -6.15; Co -0.48 1.36 -6.15; Al 0.96 -2.72 -4.09; Al -0.96 2.72 -4.09; Al -1.92 -0.68 -2.04; Al 1.92 0.68 -2.04; Al 1.92 0.68 -6.16; Al -1.92 -0.68 -6.16"}}], "doubts": ["Some of these results are doubtful; see the notes after them."], "notes_on_the_results": {"doubts": ["The state at 0.0 Å may be a magnet, as its test with spin gave no usable energy."]}, "run_times": ["rev-vdW-DF2 single points on a crystal at several volumes in VASP, 3 runs (1 to 2 atoms): 338 to 444 s each on 16 vCPUs (AMD EPYC).", "RPBE single points on a crystal at several volumes in VASP, 3 runs (1 to 2 atoms): 19 to 39 s each on 16 vCPUs (AMD EPYC, Intel Xeon).", "BEEF-vdW single points on a crystal at several volumes in VASP, 3 runs (1 to 2 atoms): 347 to 406 s each on 16 vCPUs (AMD EPYC, Intel Xeon).", "r²SCAN+rVV10 single points on a crystal at several volumes in VASP, 3 runs (1 to 2 atoms): 83 to 303 s each on 16 vCPUs (AMD EPYC).", "a search with the learned potential PET-MAD, 4 runs (72 atoms): 49 to 66 s each on 16 vCPUs (AMD EPYC).", "rev-vdW-DF2 relaxation of a slab in VASP, with the learned potential PET-MAD choosing the steps, 5 runs (72 atoms): 583 to 1,006 s each on 16 vCPUs (AMD EPYC, Intel Xeon).", "rev-vdW-DF2 single point on a slab in VASP, with Bader's charges by critic2, 4 runs (72 atoms): 407 to 681 s each on 16 vCPUs (AMD EPYC, Intel Xeon).", "RPBE, BEEF-vdW and r²SCAN+rVV10 single points on a slab in VASP, 4 runs (72 atoms): 2,541 to 3,956 s each on 16 vCPUs (AMD EPYC, Intel Xeon).", "rev-vdW-DF2 test for spin in VASP, 4 runs (72 atoms): 4,205 to 9,766 s each on 16 vCPUs (AMD EPYC, Intel Xeon)."]}